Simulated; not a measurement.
{"formula": "HoCoSi2", "space_group": "Cmcm", "property": "Raman spectrum", "method": {"name": "harmonic modes at Γ, from force constants by perturbation theory in r²SCAN", "program": "Our DFT code, with our own scripts for the modes and their symmetries", "known_error": "In our tests on 8 metals, half of 23 measured Raman lines were met within 2.1%, but three were 13 to 15% off."}, "notes": ["Only a few kinds of bond are examined in naming a mode's motion, so it may also stretch others.", "The lines' areas aren't calculated.", "The k-points can move a metal's low modes far: in our tests a denser mesh raised one by half in one metal, and made a large imaginary one real in another.", "Our tests of these vibrations against measurement had no crystal with a partly filled 4f shell in the core.", "The remaining notes are on the crystal's structure and ground state.", "Ho is calculated as trivalent, with its 4f electrons held in the core, so their moment and levels are left out. Its PAW file is pslibrary's, regenerated with an added f projector that was set by agreement with VASP."], "caution": "Some of these results are doubtful; see the notes after them.", "values": {"lines_allowed_by_symmetry": 12, "strongest_line_cm-1": null, "strongest_line_percent_of_area": null, "strongest_line_efficiency_1e-9_per_cm_per_sr": null, "total_efficiency_1e-9_per_cm_per_sr": null, "lines": [{"frequency_cm-1": 88, "symmetry": "B1g", "kinetic_energy_and_motion": "Ho 83%"}, {"frequency_cm-1": 98, "symmetry": "B3g", "kinetic_energy_and_motion": "Ho 92%"}, {"frequency_cm-1": 104, "symmetry": "B1g", "kinetic_energy_and_motion": "Co 66%, Si 26%"}, {"frequency_cm-1": 110, "symmetry": "Ag", "kinetic_energy_and_motion": "Ho 100%"}, {"frequency_cm-1": 116, "symmetry": "B3g", "kinetic_energy_and_motion": "Co 68%, Si 25%"}, {"frequency_cm-1": 224, "symmetry": "B1g", "kinetic_energy_and_motion": "Si 91%"}, {"frequency_cm-1": 253, "symmetry": "Ag", "kinetic_energy_and_motion": "Co 85%"}, {"frequency_cm-1": 327, "symmetry": "Ag", "kinetic_energy_and_motion": "Si 100%; stretches Co–Si"}, {"frequency_cm-1": 361, "symmetry": "B1g", "kinetic_energy_and_motion": "Si 71%, Co 29%; stretches Co–Si"}, {"frequency_cm-1": 376, "symmetry": "B3g", "kinetic_energy_and_motion": "Si 76%, Co 24%; stretches Co–Si"}, {"frequency_cm-1": 387, "symmetry": "B3g", "kinetic_energy_and_motion": "Si 95%"}, {"frequency_cm-1": 437, "symmetry": "Ag", "kinetic_energy_and_motion": "Si 86%; stretches Co–Si"}], "optical_modes_by_where_symmetry_allows_them": {"Raman": "4Ag + 4B1g + 4B3g", "infrared": "3B1u + 3B2u + 3B3u"}}, "structure": {"cell": {"a": 3.986, "b": 16.16, "c": 3.938}, "sites": [["Ho", "4c", 0, 0.1087, 0.25], ["Co", "4c", 0, 0.3213, 0.25], ["Si", "4c", 0, 0.4573, 0.25], ["Si", "4c", 0, 0.7502, 0.25]], "relaxed_in": "r²SCAN", "starting_structure": "a measured one from the Crystallography Open Database"}, "ground_state": {"method": "r²SCAN", "program": "our DFT code", "energy_above_hull_meV_per_atom": 0, "magnetic_order_without_4f_moments": "none"}, "notes_on_the_results": {"notes": ["In r²SCAN the crystal has no gap, so any laser would be in resonance.", "A separate calculation of its harmonic spectrum, by frozen waves, found no imaginary mode at its own wavevectors."]}, "run_times": {"this_property": ["Our DFT code, r²SCAN DFPT Γ-point phonons with their ground state (8 atoms, 720 k-points): 20 min on 16 vCPUs (Intel Xeon)."]}}